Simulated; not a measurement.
{"formula": "Nd2As4O9", "space_group": "P-1", "property": "band gap", "method": {"name": "HSE06, without phonons or spin–orbit coupling", "program": "our DFT code"}, "notes": ["HSE06's band edges were sought on its k-mesh, at points where the ground state's bands lie at or near their edges, and where its own levels pointed to a narrower gap. So a place that symmetry doesn't fix is usually taken from those bands, and is only rough.", "Real 4f levels can lie within the gap, and absorb light below it.", "Coordinates of k are in the reciprocal axes of the conventional cell.", "The remaining notes are on the crystal's structure and ground state.", "Nd is calculated as trivalent, with its 4f electrons held in the core, so their moment and levels are left out. Its PAW file is pslibrary's, regenerated with an added f projector that was set by agreement with VASP."], "values": {"band_gap_eV": 4.53, "gap_type": "indirect", "valence_top_at": "near k = (0.28, 0.04, 0.14)", "conduction_bottom_at": "Γ", "least_direct_gap_eV": 4.62, "least_direct_gap_at": "near k = (0.05, −0.03, 0.07)"}, "structure": {"cell": {"a": 6.911, "b": 7.686, "c": 9.709, "alpha": 96.06, "beta": 104.14, "gamma": 104.46}, "sites": [["Nd", "2i", 0.2198, 0.0321, 0.4054], ["Nd", "2i", 0.2485, 0.5574, 0.3809], ["As", "2i", 0.1774, 0.2767, 0.0644], ["As", "2i", 0.2515, 0.4208, 0.7123], ["As", "2i", 0.3077, 0.8482, 0.7049], ["As", "2i", 0.3179, 0.7394, 0.0827], ["O", "2i", 0.0034, 0.2761, 0.6709], ["O", "2i", 0.1013, 0.8157, 0.9932], ["O", "2i", 0.1281, 0.9554, 0.6274], ["O", "2i", 0.1388, 0.6032, 0.6423], ["O", "2i", 0.1794, 0.516, 0.1152], ["O", "2i", 0.2219, 0.2512, 0.2438], ["O", "2i", 0.3436, 0.3691, 0.5616], ["O", "2i", 0.3621, 0.8358, 0.2602], ["O", "2i", 0.409, 0.8336, 0.5532]], "relaxed_in": "r²SCAN", "starting_structure": "a calculated one from the Materials Project"}, "ground_state": {"method": "r²SCAN", "program": "our DFT code", "energy_above_hull_meV_per_atom": 1, "band_gap_eV": 3.75, "magnetic_order_without_4f_moments": "none"}, "notes_on_the_results": {"on_the_method": {"known_error": "In our tests on crystals other than halides to which it gave 4 to 6 eV, HSE06 missed 14 measured band gaps by 0.4 eV on average, nearly always too narrow, and 28 edges of absorption by as much, either way."}}, "run_times": {"this_property": ["Our DFT code, HSE06 single point with band energies (30 atoms, 18 k-points, bands at 8 k-points): 8.6 min on 16 vCPUs (AMD EPYC)."]}}